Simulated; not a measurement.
{"formula": "AgAlSe2", "space_group": "I-42d", "property": "point defect", "of": {"defect": "Sr on Ag's site"}, "method": {"name": "r²SCAN supercell at one k-point, searched from several starting structures in PBEsol, corrected for its size, and set against HSE06's band edges", "program": "VASP 6.6.1, with our DFT code for the band edges and the permittivity, and pydefect 0.10.1 for the correction", "known_error": "Twenty donors' levels were 0.15 eV from measured ones on average, but the seven deeper than 0.1 eV were 0.4 off and the worst 1.4; formation energies were 0.5 eV off for Schottky and Frenkel pairs, nearly all in halides, and a like calculation of neutral oxygen vacancies was 0.8 eV off."}, "notes": ["Charges from +1 to −1 were calculated, in a supercell of 48 atoms whose images lie 11.0 Å apart. There, at one k-point, VASP relaxed nine defect structures with PBEsol, and then, with r²SCAN, the best at each charge that the defect held. A relaxation stops, often at its first step in the second functional, once it is predicted to gain under 4 meV more in the first or 8 meV in the second, and that gain is counted. One that runs out of steps may have up to 50 meV left. The size correction (after Kumagai and Oba) uses a static permittivity of 8.2 to 8.6 by axis.", "The remaining notes are on the crystal's structure and ground state.", "r²SCAN puts Cu's and Ag's filled d levels too high, so such a compound's gap is typically 0.6 to 1.1 eV too narrow, and can close."], "values": {"host_band_gap_eV": 2.31, "stable_charges": [1, 0], "further_charges_may_be_stable": true, "transition_levels": [{"charges": "+1/0", "above_valence_band_eV": 2.27, "below_conduction_band_eV": 0.03, "kind": "shallow donor"}], "formation_energy_with_fermi_level_at_valence_band_top_eV": {"+1": 0.25, "0": 2.52, "-1": 5.39}, "formation_energy_with_fermi_level_in_mid_gap_eV": 1.4, "growth_for_these_energies": {"favours_the_defect": "most", "chemical_potentials_from_elements_at_0_K_eV": {"Sr": -4.42, "Ag": 0.0}, "in_equilibrium_with": ["elemental Ag", "solid SrAl₂Se₄ from the Materials Project"]}}, "structure": {"cell": {"a": 6.001, "c": 10.935}, "sites": [["Ag", "4a", 0, 0, 0], ["Al", "4b", 0, 0, 0.5], ["Se", "8d", 0.2875, 0.25, 0.125]], "relaxed_in": "r²SCAN", "starting_structure": "a measured one from the Crystallography Open Database"}, "ground_state": {"method": "r²SCAN", "program": "our DFT code", "energy_above_hull_meV_per_atom": 0, "magnetic_order": "none"}, "notes_on_the_results": {"notes": ["Aligned by the mean electrostatic potential, HSE06's valence-band top lies 0.42 eV below r²SCAN's, and its conduction-band bottom 0.12 eV above r²SCAN's, whose gap is 1.76 eV with the supercell's settings. Unless it is said below, a deep level stays put while those edges move, so its depth changes by that edge's shift.", "The level (+1/0) is shallow: no deeper state of its electron was found by a search that began in PBEsol, and a hydrogen-like model with a calculated band mass of 0.17 free-electron masses binds it by roughly 0.033 eV. No negative state was found to be stable in the gap (though the crossing (+1/−1) lies only 0.27 eV inside the conduction band).", "At a charge of +1, it has 4 Se at 2.94 Å, where Ag had 4 Se at 2.66 Å.", "At a charge of −1 it or the atoms near it can rearrange, but the best such structure that was found misses being stable by 0.56 eV where it comes nearest: it has 4 Se at 2.93 to 3.04 Å and 1 Ag at 3.09 Å, where Ag had 4 Se at 2.66 Å, and lies 0.4 Å off the site, and one Ag atom has moved 1.5 Å towards the defect's site.", "At a charge of −1 each of the search's usual starting structures that settled in PBEsol left the extra electrons in its conduction band, which lies too low, or just below it, in an orbital that reaches far from the defect. In the perfect supercell, the best of nine other k-points puts the lowest empty level 0.69 eV higher than the usual one does. So four distorted starting structures were relaxed again at that k-point, whose total energies can't be set against the usual one's. The lowest structure that kept those electrons localised was relaxed in r²SCAN at the usual k-point, and kept them there too. Their orbital's largest share, 29%, is on one Ag. In that structure one Ag and one Al have closed up from 4.06 to 2.58 Å apart, and have 29% and 4% of the orbital.", "A DX centre isn't ruled out, since the search tried only a few distorted starting structures at a charge of −1. Only the nearest neighbours are listed, so longer bonds may be left out."]}, "run_times": {"this_property": ["Our DFT code, r²SCAN single point (8 atoms, 75 k-points): 19 s on 4 vCPUs (Intel Xeon).", "Our DFT code, HSE06 single point with band energies (8 atoms, 75 k-points, bands at 2 k-points): 33 s on 16 vCPUs (Intel Xeon).", "Our DFT code, r²SCAN single point with band energies (8 atoms, 5×5×5 k-mesh, bands at 4 k-points): 10 s on 4 vCPUs (Intel Xeon).", "Our DFT code, r²SCAN DFPT Γ-point phonons, permittivity and Born charges with their ground state (8 atoms, 75 k-points, 672-point k-mesh for the field's response in a reduced basis): 12 min on 16 vCPUs (Intel Xeon).", "pydefect, finite-size charge corrections, 9 runs: 2 to 3 s each on 4 vCPUs (AMD EPYC), summing to 21 s.", "Its runs, timed or not, include those on the perfect crystal, and any on an element, but not those behind its hull of competing phases."]}}